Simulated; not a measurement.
{"formula": "ZnTa2O6", "space_group": "P4_2/mnm", "property": "point defect", "of": {"defect": "Cl on O's site", "site": ["O", "4f", 0.3109, 0.3109, 0]}, "method": {"name": "HSE06 supercell at one k-point, with the atoms held where r²SCAN left them after a search in PBEsol, and corrected for its size", "program": "VASP 6.6.1, with our DFT code for the band gap and the permittivities, and pydefect 0.10.1 for the correction", "known_error": "Twenty donors' levels were 0.13 eV from measured ones on average, but the eight deeper than 0.1 eV were 0.3 off and the worst 1.2."}, "notes": ["Charges from +1 to −1 were calculated, in a supercell of 72 atoms whose images lie 9.5 Å apart. There, at one mean-value k-point, away from Γ, VASP relaxed eleven defect structures with PBEsol, and then, with r²SCAN, the best at each charge that the defect held. A relaxation stops, often at its first step in the second functional, once it is predicted to gain under 4 meV more in the first or 8 meV in the second, and that gain is counted. One that runs out of steps may have up to 50 meV left. The size correction (after Kumagai and Oba) uses a static permittivity of 38 to 40 by axis. Of two sites it is on the one that is lowest at a charge of +1, by 0.29 eV in PBEsol. Its other charges were started only there, and on another site its levels may differ.", "Only the nearest neighbours are listed, so longer bonds may be left out.", "In such a compound of Ta, HSE06's gap may be too wide as well as too narrow, and the levels' depths err with it.", "The remaining notes are on the crystal's structure and ground state.", "In a wide-gap oxide of Ti, V, Nb, Ta, Mo or W, the gap in r²SCAN is typically 0 to 15% below the measured edge of absorption, by our tests."], "caution": "Some of these results are doubtful; see the notes after them.", "values": {"host_band_gap_eV": 4.47, "stable_charges": null, "transition_levels": [{"charges": "+1/-1", "above_valence_band_eV": null, "below_conduction_band_eV": null}]}, "structure": {"cell": {"a": 4.739, "c": 9.188}, "sites": [["Zn", "2a", 0, 0, 0], ["Ta", "4e", 0, 0, 0.332], ["O", "4f", 0.3109, 0.3109, 0], ["O", "8j", 0.2957, 0.2957, 0.323]], "relaxed_in": "r²SCAN", "starting_structure": "a calculated one from the Materials Cloud three-dimensional crystals database, as copied in the data set Massive Atomic Diversity"}, "ground_state": {"method": "r²SCAN", "program": "our DFT code", "energy_above_hull_meV_per_atom": 7, "magnetic_order": "none"}, "notes_on_the_results": {"notes": ["VASP then ran HSE06 on three of the defect's structures and on the perfect cell, with the atoms held. Those are the states that were stable in r²SCAN or might become so, and the hybrid hasn't tested any other charge. The valence-band top is the perfect cell's highest level, moved by r²SCAN's step from its k-point to the true top, and the gap of 4.5 eV is HSE06's by our DFT code. These values leave out spin–orbit coupling, which narrows the ground state's gap by 0.02 eV.", "The study in r²SCAN has these doubts. At a charge of −1, but for the move of the conduction-band bottom to HSE06's, electrons are bound hardly more deeply than in the perfect crystal, if at all, and may lie on the host. So that charge isn't counted. Whether a charge more negative than +1 is stable isn't known, since that turns on an energy that this method can't give. The hybrid ran only on its structures, so a level beside a charge of −1 isn't settled here either.", "As the Fermi level rises through the gap, the defect's charge seems to go from +1 to −1. (+1/−1) isn't settled, and came out 4.09 eV above the valence-band top and 0.38 eV below the conduction-band bottom. It takes more than one electron at once (negative U), and there the charge 0 lies 0.34 eV higher.", "Counting from the valence-band top, the study from r²SCAN's energies, in the same gap, has (+1/−1) at 4.05 eV. Not all of that study's levels are settled.", "At a charge of +1, it has 1 Zn at 2.31 Å, 2 Ta at 2.49 Å and 3 O at 2.74 to 2.79 Å, where O had 2 Ta at 2.00 Å, 1 Zn at 2.08 Å and 1 O at 2.53 Å, and lies 0.5 Å off the site, and one Zn atom has moved 0.8 Å off its site. At a charge of −1, it has 1 Zn at 2.32 Å, 2 Ta at 2.35 Å and 2 O at 2.70 Å, where O had 2 Ta at 2.00 Å and 1 Zn at 2.08 Å, and lies 0.6 Å off the site, and one Zn atom has moved 0.9 Å away from the defect's site.", "The remaining notes are on the crystal's structure and ground state.", "The crystal lies 7 meV per atom above another structure of this formula, a measured one (COD 2002311) in space group Pbcn."]}, "run_times": {"this_property": ["Our DFT code, r²SCAN single point (18 atoms, 75 k-points): 10 s on 4 vCPUs (AMD EPYC).", "Our DFT code, HSE06 single point with band energies (18 atoms, 32 k-points, bands at 1 k-point): 25 s on 16 vCPUs (AMD EPYC).", "Our DFT code, r²SCAN single point with band energies (18 atoms, 108 k-points, bands at 4 k-points): 9 s on 4 vCPUs (AMD EPYC).", "Our DFT code, r²SCAN DFPT Γ-point phonons, permittivity and Born charges with their ground state (18 atoms, 75 k-points, further k-points of its own for the field's response): 22 s on 16 vCPUs (AMD EPYC).", "pydefect, finite-size charge corrections, 13 runs: 2 to 4 s each on 4 vCPUs (AMD EPYC), summing to 35 s.", "Its runs, timed or not, include those on the perfect crystal, and the semilocal search for the defect's structures."]}}